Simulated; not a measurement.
{"formula": "Mg14ZrMn", "space_group": "Amm2", "property": "Bader charges", "method": {"name": "r²SCAN, with Bader's analysis of the density", "program": "our DFT code", "known_error": "In our tests on over 100 crystals, our DFT code's and VASP's mean charges of an element differed by 0.01 e in the median, and by about 0.3 e at most, in perchlorates, where our DFT code's match a calculation with all the electrons."}, "notes": ["Sites are numbered by element in the order of the structure's list, and are given only where an element's atoms differ by 0.05 e or more.", "A Bader charge is not an oxidation state: in a salt it's usually smaller, and in an alloy it also counts how the atoms share the space.", "Our own script averages the atoms' charges, and gives any maximum of the density on a bond between two like atoms of a non-metal or metalloid to those atoms.", "Electrons between the atoms, as in an electride, count as an atom's unless the density has a maximum there.", "The remaining notes are on the crystal's structure and ground state.", "r²SCAN can give a metal moments that are too large, or that the real one lacks, and can choose the wrong order."], "values": {"mean_charges_e": {"Mg": 0.49, "Zr": -3.7, "Mn": -3.01}, "charges_of_unlike_sites_e": {"Mg1": 0.13, "Mg2": -1.39, "Mg3": 0.39, "Mg4": 0.66, "Mg5": 0.06, "Mg6": 1.06, "Mg7": 0.94}, "mean_basin_volumes_Å3": {"Mg": 17.3, "Zr": 61.2, "Mn": 47.7}, "electrons_outside_the_atoms_per_formula_unit": 0.12}, "structure": {"cell": {"a": 10.135, "b": 6.259, "c": 11.102}, "sites": [["Mg", "2a", 0, 0, 0.0006], ["Mg", "2a", 0, 0, 0.5], ["Mg", "4c", 0.2481, 0, 0.6642], ["Mg", "4c", 0.2606, 0, 0.1605], ["Mg", "4d", 0, 0.2476, 0.2503], ["Mg", "4e", 0.5, 0.2457, 0.7544], ["Mg", "8f", 0.2541, 0.2506, 0.9164], ["Zr", "2b", 0.5, 0, 0.5046], ["Mn", "2b", 0.5, 0, 0.9949]], "relaxed_in": "r²SCAN", "starting_structure": "a calculated one from the Alexandria database"}, "ground_state": {"method": "r²SCAN", "program": "our DFT code", "energy_above_hull_meV_per_atom": 52, "magnetic_order": "antiferromagnetic"}, "notes_on_the_results": {"notes": ["The density has maxima away from the nuclei, whose 0.12 electrons per formula unit belong to no atom."]}, "run_times": {"this_property": ["Our DFT code, r²SCAN single point with Bader charges (32 atoms, 324 k-points, spin-polarised): 4.2 min on 16 vCPUs (AMD EPYC)."]}}